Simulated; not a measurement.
{"formula": "Cr3B2", "space_group": "P4/mbm", "property": "magnetic ground state among collinear orders", "method": {"name": "r²SCAN", "program": "dft", "known_error": "On metals of V to Ni other than oxides and halides in our tests, it told rightly whether a magnet has a net moment or is an antiferromagnet in 82 of 96, made strong magnets' net moments 14% too large on average, and gave moments to 13 of 22 that have no magnetic order. Its competing phases and elements may have used one too. Put on one zero, their energies agreed within 0.13 meV per atom in nine of ten, but about one magnetic run in fifty ended in another state."}, "notes": ["The moments are spins alone, and a site's is that within a sphere whose radius is about 0.4 of its atom's shortest bond.", "A label such as Cr1 counts that element's sites, in the structure's order.", "Moments that are too large can reverse the polarisation's sign, as they do in iron.", "r²SCAN puts the magnetic metals Cr, Fe and Co too low in energy beside many of their compounds, so one that has been made can seem unstable, most of all where that element is among its competing phases.", "In our tests r²SCAN made most magnetic metals' net moments too large, a few by over half. A weak moment can be several times too large, and even a large one may not be real."], "caution": "Some of these results are doubtful; see the notes after them.", "values": {"magnetic_order": "ferrimagnetic", "kind_of_order_is_decided_in_this_method": true, "net_moment_μB_per_formula_unit": 0.33, "magnetisation_T": 0.088, "site_moments_μB": {"Cr1": [1.11, -1.01], "Cr2": [0.81, 0.18, -0.59]}, "spin_polarisation_at_fermi_level_percent": -5, "list_of_orders": [{"order": "spins opposed in all of the Cr1–Cr2 pairs at 2.49 Å and none of the Cr1–Cr1 pairs at 2.87 Å (0.6 to 0.9 μB on only 2/3 of the Cr)", "energy_meV_per_magnetic_atom": -7.1}, {"order": "spins opposed in all of the Cr1–Cr1 pairs at 2.87 Å (0.5 μB on only 1/3 of the Cr)", "energy_meV_per_magnetic_atom": -1.5}, {"order": "no moments", "energy_meV_per_magnetic_atom": 0}]}, "structure": {"cell": {"a": 5.561, "c": 2.874}, "sites": [["Cr", "2a", 0, 0, 0], ["Cr", "4h", 0.1766, 0.6766, 0.5], ["B", "4g", 0.3853, 0.8853, 0]], "relaxed_in": "r²SCAN", "starting_structure": "a calculated one, made by putting other elements into a structure from the Materials Project or the Crystallography Open Database and relaxing it with the learned potential PET-OMat"}, "ground_state": {"method": "r²SCAN", "program": "dft", "energy_above_hull_meV_per_atom": 34}, "notes_on_the_results": {"notes": ["By their coarse meshes of k-points, the list's energies can be several meV off.", "The polarisation is averaged over about 0.1 eV, and is negative since it favours the minority spin.", "Spins are opposed in all of the Cr1–Cr2 pairs at 2.50 Å and in all of the Cr2–Cr2 pairs at 2.78 Å.", "This is the lowest state found from 27 collinear starts. The list's distances and energies, per magnetic atom, are from rougher runs with fewer k-points, on the structure relaxed from parallel spins. The order that ends lowest has 3/4 of Cr1–Cr2 at 2.49 Å and none of Cr1–Cr1 at 2.87 Å opposed. With the two compared states relaxed and with the full k-points, this state lies 10.8 meV per magnetic atom below the state without moments. The atoms that count as magnetic here are 2/3 of the Cr.", "In its magnetic order, a distortion shifts atoms by up to 0.01 Å, which is averaged out in the structure that is given."]}}